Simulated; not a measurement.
{"formula": "BiScV2O8", "space_group": "P-3m1", "property": "infrared spectrum", "method": {"name": "r²SCAN, from the harmonic vibrations at Γ and the Born charges", "program": "dft", "known_error": "In our tests of r²SCAN on 200 measured infrared and Raman lines of 41 crystals, half of the frequencies were within 1.6% and nine in ten within 7%, soft ones worst, but no intensity was compared with a measurement."}, "notes": ["By symmetry, the optical modes are 4A1g + 5Eg, seen in Raman spectra alone; 5A2u + 6Eu, seen in infrared spectra alone; and A1u + A2g, seen in neither.", "Only a few kinds of bond are examined in naming a mode's motion, so it may also stretch others.", "The lines are at their harmonic, transverse frequencies, and a negative one is imaginary. Stability away from Γ wasn't calculated. Intensities are areas, averaged over directions and for a mole of the formula as it's written. A relative one has the largest as 100, and is null where symmetry forbids the line. Brackets give the direction of the field that is absorbed. Only the main shares of the kinetic energy are given.", "The values leave out spin–orbit coupling.", "The remaining notes are on the crystal's structure and ground state.", "With spin–orbit coupling a gap in r²SCAN is usually too narrow, so it needn't be nearer the real one than the gap without."], "caution": "Some of these results are doubtful; see the notes after them.", "values": {"infrared_active_lines": 11, "strongest_line_cm-1": null, "as_calculated_for_the_unstable_structure": {"strongest_line_cm-1": 704, "its_intensity_km_per_mol": 9511, "total_intensity_km_per_mol": 15823, "highest_polar_longitudinal_frequency_cm-1": 1001, "lines": [{"frequency_cm-1": -64, "symmetry": "Eu (⊥ c)", "relative_intensity": 0, "raman_active": false, "kinetic_energy": "O 65%, Bi 26%"}, {"frequency_cm-1": 36, "symmetry": "A2u (∥ c)", "relative_intensity": 8, "raman_active": false, "kinetic_energy": "Bi 48%, O 30%, V 21%"}, {"frequency_cm-1": 108, "symmetry": "Eu (⊥ c)", "relative_intensity": 4, "raman_active": false, "kinetic_energy": "O 50%, Bi 28%, Sc 17%"}, {"frequency_cm-1": 120, "symmetry": "A2g", "relative_intensity": null, "raman_active": false, "kinetic_energy": "O 100%", "motion": "turns VO₄ groups"}, {"frequency_cm-1": 130, "symmetry": "A1u", "relative_intensity": null, "raman_active": false, "kinetic_energy": "O 100%", "motion": "turns VO₄ groups"}, {"frequency_cm-1": 154, "symmetry": "Eg", "relative_intensity": null, "raman_active": true, "kinetic_energy": "O 92%", "motion": "turns VO₄ groups"}, {"frequency_cm-1": 181, "symmetry": "Eg", "relative_intensity": null, "raman_active": true, "kinetic_energy": "O 68%, V 32%", "motion": "shifts VO₄ groups"}, {"frequency_cm-1": 210, "symmetry": "A1g", "relative_intensity": null, "raman_active": true, "kinetic_energy": "V 67%, O 33%", "motion": "shifts VO₄ groups"}, {"frequency_cm-1": 247, "symmetry": "Eu (⊥ c)", "relative_intensity": 28, "raman_active": false, "kinetic_energy": "Sc 62%, O 35%"}, {"frequency_cm-1": 308, "symmetry": "Eu (⊥ c)", "relative_intensity": 0, "raman_active": false, "kinetic_energy": "O 98%", "motion": "bends VO₄ groups"}, {"frequency_cm-1": 322, "symmetry": "A2u (∥ c)", "relative_intensity": 2, "raman_active": false, "kinetic_energy": "O 69%, V 28%", "motion": "bends VO₄ groups"}, {"frequency_cm-1": 352, "symmetry": "Eg", "relative_intensity": null, "raman_active": true, "kinetic_energy": "O 98%", "motion": "bends VO₄ groups"}, {"frequency_cm-1": 364, "symmetry": "A2u (∥ c)", "relative_intensity": 10, "raman_active": false, "kinetic_energy": "Sc 85%", "motion": "stretches Sc–O"}, {"frequency_cm-1": 386, "symmetry": "Eu (⊥ c)", "relative_intensity": 0, "raman_active": false, "kinetic_energy": "O 60%, V 32%", "motion": "bends VO₄ groups"}, {"frequency_cm-1": 408, "symmetry": "Eg", "relative_intensity": null, "raman_active": true, "kinetic_energy": "O 74%, V 26%", "motion": "bends VO₄ groups"}, {"frequency_cm-1": 433, "symmetry": "A1g", "relative_intensity": null, "raman_active": true, "kinetic_energy": "O 97%", "motion": "bends VO₄ groups"}, {"frequency_cm-1": 704, "symmetry": "Eu (⊥ c)", "relative_intensity": 100, "raman_active": false, "kinetic_energy": "O 65%, V 34%", "motion": "stretches V–O antisymmetrically"}, {"frequency_cm-1": 734, "symmetry": "Eg", "relative_intensity": null, "raman_active": true, "kinetic_energy": "O 69%, V 31%", "motion": "stretches V–O antisymmetrically"}, {"frequency_cm-1": 837, "symmetry": "A2u (∥ c)", "relative_intensity": 10, "raman_active": false, "kinetic_energy": "O 89%", "motion": "stretches V–O"}, {"frequency_cm-1": 906, "symmetry": "A1g", "relative_intensity": null, "raman_active": true, "kinetic_energy": "O 97%", "motion": "stretches V–O"}, {"frequency_cm-1": 979, "symmetry": "A1g", "relative_intensity": null, "raman_active": true, "kinetic_energy": "O 73%, V 27%", "motion": "stretches V–O antisymmetrically"}, {"frequency_cm-1": 984, "symmetry": "A2u (∥ c)", "relative_intensity": 3, "raman_active": false, "kinetic_energy": "O 79%, V 20%", "motion": "stretches V–O"}]}}, "structure": {"cell": {"a": 5.624, "c": 6.443}, "sites": [["Bi", "1a", 0, 0, 0], ["Sc", "1b", 0, 0, 0.5], ["V", "2d", "1/3", "2/3", 0.2072], ["O", "2d", "1/3", "2/3", 0.9558], ["O", "6i", 0.1615, 0.8385, 0.2845]], "relaxed_in": "r²SCAN", "starting_structure": "a calculated one from the Alexandria database"}, "ground_state": {"method": "r²SCAN", "program": "dft", "energy_above_hull_meV_per_atom": 84, "magnetic_order": "none"}, "notes_on_the_results": {"notes": ["No line or strength counts as a value, since the structure is unstable.", "The Born charges, as means over directions and each element's atoms, are 4.70 for Bi, 5.06 for Sc, 4.05 for V and −2.23 for O. A line's dipole needn't follow from the mean Born charges, since their principal values run from 4.39 to 6.41 for Sc, from 2.17 to 4.99 for V and from −5.12 to −0.75 for O.", "An imaginary frequency means that in r²SCAN the crystal would distort along that vibration. Moving the atoms along the vibration at 64i cm⁻¹ would lower the space group to Cm or C2, or further, depending on how its components are combined.", "The remaining notes are on the crystal's structure and ground state.", "Without spin–orbit coupling, a wide gap in r²SCAN of an oxide of Bi is typically within about 10% of the measured edge of absorption."]}, "run_times": {"this_property": ["r²SCAN DFPT Γ-point phonons, permittivity and Born charges with their ground state (12 atoms, 4×4×4 k-mesh, further k-points of its own for the field's response): 25 s on 16 vCPUs (Intel Xeon)."]}}